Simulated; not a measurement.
{"formula": "NaSbBr4", "space_group": "C2/c", "property": "band gap", "method": {"name": "HSE06, without phonons or spin–orbit coupling, but for the values that name the coupling", "program": "dft", "known_error": "In our tests on 31 oxides and halides of Zn, Cd, Ga, In, Ge, Sn or Sb, HSE06's gap was nearly always narrower than the measured one, by 0.55 eV on average."}, "notes": ["HSE06's band edges were sought on its k-mesh, at points where the ground state's bands lie at or near their edges, and where its own levels pointed to a narrower gap. So a place that symmetry doesn't fix is usually taken from those bands, and is only rough.", "The change that spin–orbit coupling makes to the gap is from HSE06 made self-consistent with it.", "Coordinates of k are in the reciprocal axes of the conventional cell."], "values": {"band_gap_eV": 3.42, "gap_type": "direct", "valence_top_at": "near k = (0.25, 1, 0.09)", "conduction_bottom_at": "near k = (0.25, 1, 0.09)", "least_direct_gap_eV": 3.42, "band_gap_with_spin_orbit_eV": 3.28, "least_direct_gap_with_spin_orbit_eV": 3.28}, "structure": {"cell": {"a": 8.45, "b": 15.693, "c": 7.071, "beta": 125.51}, "sites": [["Na", "4e", 0, 0.0855, 0.25], ["Sb", "4e", 0, 0.5815, 0.25], ["Br", "8f", 0.206, 0.305, 0.7177], ["Br", "8f", 0.2362, 0.0597, 0.7614]], "relaxed_in": "r²SCAN+rVV10", "starting_structure": "a calculated one from the Alexandria database"}, "ground_state": {"method": "r²SCAN+rVV10", "program": "dft", "energy_above_hull_meV_per_atom": 19, "band_gap_eV": 2.95, "band_gap_with_spin_orbit_eV": 2.82, "magnetic_order": "none"}, "run_times": {"this_property": ["HSE06 single point with band energies, 2 runs (12 atoms): 14 s (36 k-points, bands at 7 k-points) and 16 s (12 k-points, bands at 5 k-points) on 16 vCPUs.", "HSE06+SOC single point with band energies (12 atoms, 12 k-points, bands at 5 k-points): 2.8 min on 16 vCPUs (Intel Xeon).", "Together these used 53 vCPU-minutes."]}}